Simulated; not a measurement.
{"formula": "LiPd2O4", "space_group": "Imma", "property": "effective masses", "method": {"name": "r²SCAN without spin–orbit coupling or phonons, as the bare bands' conductivity masses, averaged over each edge's carriers at 300 K", "program": "The DFT code and BoltzTraP2 26.3.1", "known_error": "We have no test on magnets or on bands as narrow as its holes', whose masses depend strongly on the functional, and whose real carriers often hop as small polarons."}, "notes": ["A carrier's mass is the harmonic mean over directions.", "The distance to the next band is the least at one k-point, among the states within 0.1 eV of the edge.", "The moments are held in their order, which a real crystal may have lost at 300 K. Another order, even of nearly the same energy, can halve or double a heavy mass.", "The remaining notes are on the crystal's structure and ground state.", "r²SCAN can choose the wrong magnetic order, or give one to a crystal that really has none."], "caution": "Some of these results are doubtful; see the notes after them.", "values": {"electron_mass_mₑ": 0.94, "electron_masses_by_direction_mₑ": {"along a": 0.85, "along c": 0.92, "along b": 1.1}, "electron_density_of_states_mass_mₑ": 1.4, "effective_density_of_conduction_states_at_300_K_per_cm3": 4.3e+19, "distance_to_the_next_conduction_band_of_its_spin_eV": 0.0, "hole_mass_mₑ": 6.9, "hole_masses_by_direction_mₑ": {"along c": 4.4, "along a": 6.5, "along b": 19}, "hole_density_of_states_mass_mₑ": 6.8, "effective_density_of_valence_states_at_300_K_per_cm3": 4.4e+20, "distance_to_the_next_valence_band_of_its_spin_eV": 0.0}, "structure": {"cell": {"a": 5.935, "b": 5.987, "c": 8.995}, "sites": [["Li", "4e", 0, 0.25, 0.6398], ["Pd", "4a", 0, 0, 0], ["Pd", "4c", 0.25, 0.25, 0.25], ["O", "8h", 0, 0.0228, 0.2224], ["O", "8i", 0.2255, 0.25, 0.9954]], "relaxed_in": "r²SCAN", "starting_structure": "a calculated one from the Alexandria database"}, "ground_state": {"method": "r²SCAN", "program": "dft", "energy_above_hull_meV_per_atom": 37, "magnetic_order": "antiferromagnetic"}, "notes_on_the_results": {"notes": ["The gap of these bands, 0.65 eV, is well under HSE06's, 2.06, so their edges may be other states than the real ones, or have other shapes.", "The magnetic cell is twice as large as the crystal's primitive cell. That folds the bands, so the next band can be the same one, brought from another wavevector.", "The remaining notes are on the crystal's structure and ground state.", "Without a U, the gap in r²SCAN of a compound with moments on an open d shell can be several times too narrow."]}, "run_times": {"this_property": ["r²SCAN single point with band energies, 6 runs (28 atoms, 150 k-points, spin-polarised): from 32 s (bands at 74 k-points) to 2.5 min (bands at 320 k-points) on 16 vCPUs (Intel Xeon), summing to 7.0 min.", "BoltzTraP2, band interpolation and Boltzmann transport (28 atoms, 16 bands, 500 irreducible k-points): 17 s on 4 vCPUs (AMD EPYC).", "Together these used 1.9 vCPU-hours."]}}